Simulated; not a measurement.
{"film": "amorphous In–Ga oxide (In:Ga = 1:2)", "defect": "an oxygen vacancy", "method": "Plane-wave PAW DFT in VASP 6.6.1, with the potentials In_d, Ga_d_GW, Zn, O and H, at 450 eV, in a periodic amorphous cell of about 72 metal atoms, made self-consistent at the one k-point (¼, ¼, ¼). Each run begins with a rough one in PBEsol, which in a charged cell gives a BRMIX warning, as it starts from neutral atoms. Every run is a single point at a structure that r²SCAN relaxed in our DFT code, in a cell that a learned potential had quenched. A defect's structure is a minimum from a search about one site. It needn't be the lowest there, nor its charge the stable one. The cell has one defect for about 100 O, and a uniform background cancels any charge. Its O are matched to the perfect film's by the least movement, which also names any vacant site, and a distance from the defect is from the nearest of that site and its H. The O K edge is the absorption of X-rays by one O's 1s electron, in the dipole approximation, as the mean of three polarisations. The cell is made self-consistent, without spin, with a whole 1s electron or half of one taken from that O and from the cell, in the meta-GGA r²SCAN or LAK. With that density held, the empty levels are found at four special k-points. A line's energy is its level, plus the cost in total energy of the whole hole in the same functional, plus one constant for each method, which puts crystalline ZnO's highest peak at 537.6 eV, the median of seven published spectra, which span 1.1 eV. Lines are Gaussians, 1 eV wide at half height, and there are no vibrations or excitations of a second electron. Everything is for 528 to 548 eV. The edge is where the cross-section first reaches 0.25 Mb, the mean energy is weighted by it, and a peak is a maximum that stands out by 3% of the highest. An initial-state shift is the depth of r²SCAN's 1s level with no hole, less the mean in the perfect cell. For that, the levels of the half of the atoms that lie furthest from the defect are aligned with the perfect cell's. The O is the hydroxyl's, or at a vacancy the one within 4 Å whose level the vacancy changes most, up or down. It's compared with the O at the same site of the perfect film. A film's spectrum would be the mean over all its O. In, Ga and Zn count as bonded to O within 2.65, 2.35 and 2.5 Å, and to H within 2.45, 2.2 and 2.25, and H to O within 1.3.", "film's_making": "The film is modelled by 8 cubic, periodic and stoichiometric cells of 180 atoms, with no surface and no hydrogen of their own. A learned potential cooled each from a melt, at 10 K/ps from 1,900 to 700 K, at no pressure. r²SCAN relaxed the cells to zero pressure, though a cube keeps a shear stress of about 1 GPa, and aged them: it put a vacancy (neutral, and +2) or a proton at each O, or a hydride beside each metal atom, relaxed, undid that and relaxed again, and kept any form that was over 0.04 eV lower with no O–O or metal–metal bond. A wider search can still find lower ones. A sputtered or ALD film isn't made so, and its structure may differ.", "known_errors": "At three sites in r²SCAN with a whole hole, a 3×3×3 mesh in place of the four k-points changed the cross-section by 1% on average, and moved the edge and peaks by at most 0.1 eV, though a faint peak can come or go. No larger cell was tried, and no second code has repeated a spectrum.", "lab_check": "Six measured peaks of crystalline β-Ga₂O₃, In₂O₃ and Mg(OH)₂ were compared with our nearest ones. On the scale that we had fixed beforehand, from the highest peaks of ZnO and MgO, r²SCAN's with a whole hole were 1.0 eV off on average, or 30% of the peaks' spacing, which misses our bar of 15%. That matched different peaks of MgO, so after seeing the spectra we set the scale here on ZnO alone. On it the miss is 0.5 eV (15%) with a whole hole in either functional, which is no fresh test. Half a hole does as well on the oxides, but gives no separate first peak in the hydroxide. The heights weren't checked, and we found no measured spectrum of a film like these or of a defect.", "series": "O K edges: oxygen vacancies in amorphous In–Ga oxide (In:Ga = 1:2)", "cell": {"name": "cell 8, site 147", "atoms_with_no_defect": "In24 Ga48 O108", "side_Å": 13.18, "film's_density_g/cm³": 5.82}, "charge": "0", "metals_about_the_vacant_site_in_the_perfect_film": "InGa2", "atoms_within_4_Å_of_the_defect_or_described_below,_by_their_numbers_in_this_cell,_xyz_in_Å": "the vacant site: 0.00 0.00 0.00; O 117: 1.43 0.69 0.11; Ga 49: -0.15 1.54 -0.71; In 13: -1.74 -0.54 -0.01; Ga 29: 2.07 -0.87 0.85; O 142: -2.03 0.78 1.70; O 80: 1.18 -2.45 0.97; O 108: -0.34 2.92 0.57; O 100: 1.00 2.03 -2.10; O 98: -1.46 -2.25 -1.55; O 139: -1.60 2.02 -1.94; O 159: 1.57 -1.47 -2.42; O 136: -2.13 -1.95 1.54; Ga 27: 2.72 1.76 0.90; Ga 50: -1.24 2.33 2.11; O 168: 2.69 0.31 2.30; In 22: 0.55 -3.21 -1.63; O 76: 0.30 -1.04 3.60; O 171: -3.70 0.31 -0.72; O 92: 3.65 -1.04 -0.12; Ga 34: 1.27 0.54 3.58; O 130: 0.10 1.95 3.43; Ga 54: 2.46 1.28 -2.85", "about_this_form": ["In r²SCAN this form's highest filled level lies over the conduction edge or within 0.3 eV of it, so in a larger cell the band may take its electrons."], "O": "atom 92", "is": "the most changed O within 4 Å", "neighbours_(and_how_many_O_each_metal_has)": "Ga at 1.86 Å (4 O), Ga at 1.90 Å (5 O), In at 2.07 Å (5 O)", "from_the_defect_Å": 3.8, "in_the_perfect_film": "Ga at 1.88 Å (5 O), Ga at 1.92 Å (5 O), In at 2.06 Å (5 O)", "moved_from_there_Å": 0.13, "initial-state_shift_in_r²SCAN_eV": 0.27, "of_which_the_change_from_the_perfect_film_eV": 0.41, "absorption_in_the_perfect_film": {"cross-section_in_Mb_at_every_0.5_eV_from_528_eV": {"r²SCAN, whole hole": "0.00 0.00 0.00 0.00 0.00 0.00 0.02 0.06 0.15 0.30 0.47 0.70 0.96 1.12 1.02 0.81 0.69 0.69 0.83 0.83 0.65 0.51 0.51 0.61 0.73 0.79 0.75 0.59 0.47 0.43 0.42 0.40 0.38 0.39 0.42 0.41 0.41 0.42 0.42 0.42 0.40", "r²SCAN, half a hole": "0.00 0.00 0.00 0.00 0.00 0.01 0.04 0.09 0.17 0.28 0.40 0.54 0.79 1.02 1.03 0.94 0.78 0.80 1.01 1.01 0.77 0.63 0.62 0.70 0.83 0.97 0.92 0.75 0.64 0.57 0.53 0.49 0.48 0.50 0.49 0.48 0.50 0.50 0.51 0.49 0.45", "LAK, whole hole": "0.00 0.00 0.00 0.00 0.00 0.00 0.02 0.06 0.16 0.31 0.47 0.68 0.95 1.09 0.97 0.77 0.66 0.72 0.82 0.73 0.57 0.48 0.48 0.58 0.70 0.76 0.72 0.58 0.47 0.43 0.41 0.40 0.39 0.39 0.40 0.40 0.41 0.42 0.42 0.42 0.39"}, "peaks_in_eV_(and_Mb)": {"r²SCAN, whole hole": "534.5 (1.12), 537.2 (0.86), 540.6 (0.79)", "r²SCAN, half a hole": "534.7 (1.04), 537.2 (1.06), 540.6 (0.98), 547.0 (0.51)", "LAK, whole hole": "534.5 (1.09), 537.0 (0.82), 540.5 (0.77)"}, "edge_eV": {"r²SCAN, whole hole": 532.36, "r²SCAN, half a hole": 532.38, "LAK, whole hole": 532.32}, "mean_energy_eV": {"r²SCAN, whole hole": 539.07, "r²SCAN, half a hole": 539.42, "LAK, whole hole": 539.08}}, "absorption_with_the_defect": {"cross-section_in_Mb_at_every_0.5_eV_from_528_eV": {"r²SCAN, whole hole": "0.00 0.00 0.00 0.00 0.00 0.00 0.00 0.03 0.08 0.19 0.39 0.60 0.75 0.85 0.95 0.98 1.04 1.11 1.06 1.04 0.86 0.68 0.65 0.65 0.62 0.57 0.54 0.48 0.40 0.36 0.34 0.34 0.34 0.34 0.34 0.34 0.36 0.36 0.37 0.40 0.41", "r²SCAN, half a hole": "0.00 0.00 0.00 0.00 0.00 0.00 0.02 0.05 0.12 0.22 0.35 0.50 0.61 0.70 0.76 0.80 1.01 1.15 1.27 1.37 1.15 0.94 0.90 0.86 0.78 0.77 0.72 0.60 0.52 0.46 0.44 0.43 0.43 0.42 0.40 0.41 0.42 0.42 0.44 0.45 0.46", "LAK, whole hole": "0.00 0.00 0.00 0.00 0.00 0.00 0.01 0.03 0.09 0.20 0.39 0.58 0.71 0.82 0.92 0.97 1.03 1.07 1.04 0.98 0.76 0.62 0.63 0.64 0.60 0.56 0.53 0.46 0.40 0.36 0.33 0.33 0.33 0.34 0.34 0.33 0.35 0.36 0.37 0.40 0.40"}, "peaks_in_eV_(and_Mb)": {"r²SCAN, whole hole": "536.4 (1.11)", "r²SCAN, half a hole": "537.4 (1.37)", "LAK, whole hole": "536.4 (1.07)"}, "edge_eV": {"r²SCAN, whole hole": 532.68, "r²SCAN, half a hole": 532.63, "LAK, whole hole": 532.66}, "mean_energy_eV": {"r²SCAN, whole hole": 538.88, "r²SCAN, half a hole": 539.27, "LAK, whole hole": 538.89}}, "change_from_the_perfect_film_eV": {"edge": {"r²SCAN, whole hole": 0.33, "r²SCAN, half a hole": 0.26, "LAK, whole hole": 0.34}, "mean energy": {"r²SCAN, whole hole": -0.19, "r²SCAN, half a hole": -0.15, "LAK, whole hole": -0.19}}, "run_times": ["r²SCAN ground state, with core levels and field gradients, in VASP, 2 runs (179 to 180 atoms): 848 to 852 s each on 16 vCPUs (AMD EPYC).", "r²SCAN single point with a core hole, and its absorption at that density, in VASP, 2 runs (179 to 180 atoms): 2,290 to 2,766 s each on 16 vCPUs (AMD EPYC).", "r²SCAN single point with half a core hole, and its absorption at that density, in VASP, 2 runs (179 to 180 atoms): 1,857 to 2,590 s each on 16 vCPUs (AMD EPYC).", "LAK single point with a core hole, and its absorption at that density, in VASP, 2 runs (179 to 180 atoms): 2,252 to 2,887 s each on 16 vCPUs (AMD EPYC, Intel Xeon).", "LAK ground state, with core levels and field gradients, in VASP, 2 runs (179 to 180 atoms): 830 to 1,096 s each on 16 vCPUs (AMD EPYC, Intel Xeon)."]}